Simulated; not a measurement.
{"formula": "SrBe2N2", "space_group": "I4/mcm", "property": "point defect", "of": {"defect": "C on N's site"}, "method": {"name": "r²SCAN supercell at one k-point, searched from several starting structures in PBEsol, corrected for its size, and set against HSE06's band edges", "program": "VASP 6.6.1, with our DFT code for the band edges and the permittivity, and pydefect 0.10.1 for the correction", "known_error": "Twenty-four acceptors' levels were 0.26 eV from measured ones on average, and mostly too deep; formation energies were 0.5 eV off for Schottky and Frenkel pairs, nearly all in halides, and a like calculation of neutral oxygen vacancies was 0.8 eV off."}, "notes": ["Charges from +1 to −1 were calculated, in a supercell of 80 atoms whose images lie 10.9 Å apart. There, at one mean-value k-point, away from Γ, VASP relaxed nine defect structures with PBEsol, and then, with r²SCAN, the best at each charge that the defect held. A relaxation stops, often at its first step in the second functional, once it is predicted to gain under 4 meV more in the first or 8 meV in the second, and that gain is counted. One that runs out of steps may have up to 50 meV left. The size correction (after Kumagai and Oba) uses a static permittivity of 10.3 to 15.2 by axis.", "N₂ is taken as no richer than at 1000 K and 1 bar, and all else is at 0 K.", "Each charge's spin was chosen at a k-point that splits degenerate levels, and in PBEsol unless another came close there, so a higher one may be the true one. Only the nearest neighbours are listed, so longer bonds may be left out. HSE06 often makes so wide a gap too narrow, by a few tenths of an eV or, in the widest, by over 2 eV, so levels may lie further from one edge or both than is given, and one just inside the true gap may be missed. The edges' error also passes into the formation energies of charged states, and of those with a shallow or localised carrier.", "The remaining notes are on the crystal's structure and ground state.", "The gap in r²SCAN is typically 20 to 30% too narrow, by our tests."], "structure": {"cell": {"a": 5.598, "c": 7.564}, "sites": [["Sr", "4a", 0, 0, 0.25], ["Be", "8h", 0.127, 0.627, 0], ["N", "8h", 0.3321, 0.8321, 0]], "relaxed_in": "r²SCAN", "starting_structure": "a measured one from the Crystallography Open Database"}, "values": {"host_band_gap_eV": 3.06, "stable_charges": [1, 0, -1], "transition_levels": [{"charges": "+1/0", "above_valence_band_eV": 0.76, "below_conduction_band_eV": 2.31}, {"charges": "0/-1", "above_valence_band_eV": 1.98, "below_conduction_band_eV": 1.08}], "formation_energy_with_fermi_level_at_valence_band_top_eV": {"+1": 0.86, "0": 1.62, "-1": 3.6}, "formation_energy_with_fermi_level_in_mid_gap_eV": 1.62, "growth_for_these_energies": {"favours_the_defect": "most", "chemical_potentials_from_elements_at_0_K_eV": {"C": -0.29, "N": -2.77}, "in_equilibrium_with": ["elemental Sr", "solid Be₂C from the Materials Project", "solid Sr₂C₃ from our own calculations"]}, "unpaired_electrons": {"+1": 2, "0": 1, "-1": 0}, "capture_of_a_carrier": {"charge_before": -1, "captures": "hole", "zero_phonon_line_eV": 1.98, "relaxation_energy_eV": 0.89, "mean_phonon_energy_meV": 59, "huang_rhys_factor": 15.1, "classical_barrier_to_nonradiative_capture_eV": 0.34, "emission_peak_if_radiative_eV": 1.1, "emission_width_at_300_K_eV": 0.59}}, "ground_state": {"method": "r²SCAN", "program": "our DFT code", "energy_above_hull_meV_per_atom": 0, "magnetic_order": "none"}, "notes_on_the_results": {"notes": ["Aligned by the mean electrostatic potential, HSE06's valence-band top lies 0.67 eV below r²SCAN's, and its conduction-band bottom 0.07 eV above r²SCAN's, whose gap is 2.33 eV with the supercell's settings. Unless it is said below, a deep level stays put while those edges move, so its depth changes by that edge's shift.", "At a charge of −1, it has 3 Be at 1.68 to 1.71 Å, where N had 3 Be at 1.62 to 1.67 Å. At a charge of 0, with one unpaired electron and 52% of the atoms' spin on one C, it has 3 Be at 1.69 to 1.78 Å, where N had 3 Be at 1.62 to 1.67 Å. At a charge of +1, with two unpaired electrons and 54% of the atoms' spin on one C, it has 3 Be at 1.73 to 1.82 Å, where N had 3 Be at 1.62 to 1.67 Å.", "At a charge of −1 the defect can capture a hole from the valence-band top, which frees 1.98 eV. The atoms then move, by 1.5 amu^½ Å in mass-weighted distance, and give 0.89 eV to phonons, so the emission peaks at 1.10 eV. Of that relaxation, 0.26 eV is the correction for the cell's size, mostly for the ions' polarisation beyond it. The motion and its forces are only those within the cell. By the forces that set off that motion, the phonons' mean energy is 59 meV, and so the Huang–Rhys factor is 15. That makes the band 0.54 eV wide at half its height in the cold, and 0.59 eV at 300 K. The two states' parabolas cross 0.34 eV up, which is the classical barrier to capture without light. Any error in HSE06's gap passes into these energies. Stiff modes rule the phonons' mean energy, so the Huang–Rhys factor is a lower bound. In our tests in GaN, this method's emission peaks were 0.15 to 0.9 eV too low."]}, "run_times": {"this_property": ["Our DFT code, r²SCAN single point (10 atoms, 75 k-points): 5 s on 4 vCPUs (Intel Xeon 6975P-C).", "Our DFT code, HSE06 single point with band energies (10 atoms, 75 k-points, bands at 6 k-points): 44 s on 16 vCPUs (AMD EPYC).", "Our DFT code, r²SCAN single point with band energies (10 atoms, 6×6×6 k-mesh, bands at 4 k-points): 7 s on 4 vCPUs (Intel Xeon 6975P-C).", "Our DFT code, r²SCAN DFPT Γ-point phonons, permittivity and Born charges with their ground state (10 atoms, 5×5×5 k-mesh, further k-points of its own for the field's response): 14 s on 16 vCPUs (AMD EPYC).", "pydefect, finite-size charge corrections, 11 runs: 2 to 3 s each on 4 vCPUs, summing to 24 s.", "Its runs, timed or not, include those on the perfect crystal, and any on an element, but not those behind its hull of competing phases."]}}